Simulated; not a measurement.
{"formula": "CsSbF4", "space_group": "Pbam", "property": "point defect", "of": {"defect": "Sr on Cs's site", "site": ["Cs", "4h", 0.1384, 0.7624, 0.5]}, "method": {"name": "HSE06 supercell at one k-point, with the atoms held where r²SCAN left them after a search in PBEsol, and corrected for its size", "program": "VASP 6.6.1, with our DFT code for the band gap and the permittivities, and pydefect 0.10.1 for the correction"}, "notes": ["Charges from +1 to −1 were calculated, in a supercell of 96 atoms whose images lie 11.5 Å apart. There, at one mean-value k-point, away from Γ, VASP relaxed twelve defect structures with PBEsol, and then, with r²SCAN, the best at each charge that the defect held. A relaxation stops, often at its first step in the second functional, once it is predicted to gain under 4 meV more in the first or 8 meV in the second, and that gain is counted. One that runs out of steps may have up to 50 meV left. The size correction (after Kumagai and Oba) uses a static permittivity of 7.0 to 15.1 by axis. Of two sites it is on the one that is lowest at a charge of +1, by 0.14 eV in PBEsol. Its other charges were started only there, and on another site its levels may differ.", "This Sr has its usual valence at a charge of +1, so at −1 the last electrons may be trapped on the host's atoms beside it. Only the nearest neighbours are listed, so longer bonds may be left out.", "The remaining notes are on the crystal's structure and ground state.", "The gap of a halide in r²SCAN is typically 25 to 35% too narrow, by our tests."], "caution": "Some of these results are doubtful; see the notes after them.", "structure": {"cell": {"a": 9.619, "b": 15.702, "c": 6.342}, "sites": [["Cs", "4g", 0.0914, 0.1155, 0], ["Cs", "4h", 0.1384, 0.7624, 0.5], ["Sb", "4g", 0.0292, 0.3712, 0], ["Sb", "4h", 0.2129, 0.499, 0.5], ["F", "4g", 0.112, 0.7182, 0], ["F", "4h", 0.1627, 0.0966, 0.5], ["F", "8i", 0.1106, 0.2949, 0.2236], ["F", "8i", 0.1237, 0.5857, 0.2442], ["F", "8i", 0.1596, 0.9524, 0.2796]], "relaxed_in": "r²SCAN", "starting_structure": "a measured one from the Crystallography Open Database"}, "values": {"host_band_gap_eV": 5.84, "stable_charges": [1, -1], "transition_levels": [{"charges": "+1/-1", "above_valence_band_eV": 4.27, "below_conduction_band_eV": 1.57}]}, "ground_state": {"method": "r²SCAN", "program": "our DFT code", "energy_above_hull_meV_per_atom": 0, "magnetic_order": "none"}, "notes_on_the_results": {"notes": ["VASP then ran HSE06 on three of the defect's structures and on the perfect cell, with the atoms held. Those are the states that were stable in r²SCAN or might become so, and the hybrid hasn't tested any other charge. The valence-band top is the perfect cell's highest level, moved by r²SCAN's step from its k-point to the true top, and the gap of 5.8 eV is HSE06's by our DFT code. These values leave out spin–orbit coupling, which narrows the ground state's gap by 0.06 eV.", "As the Fermi level rises through the gap, the defect's charge goes from +1 to −1. (+1/−1) lies 4.27 eV above the valence-band top and 1.57 eV below the conduction-band bottom. It takes more than one electron at once (negative U), and there the charge 0 lies 0.12 eV higher.", "Counting from the valence-band top, the study from r²SCAN's energies, in the same gap, has (+1/0) at 3.16 eV; (0/−1) unsettled at 5.38 eV. That study's energy at a charge of 0 isn't plain r²SCAN's, whose self-interaction tends to spread a carrier. The trapped electron's energy is taken from its orbital, as calculated in the same structure without that carrier.", "At a charge of +1, it has 10 F at 2.50 to 3.44 Å, where Cs had 12 F at 3.03 to 3.65 Å (of which 2 F are now 3.80 to 4.29 Å away), and lies 0.5 Å off the site, and 2 F atoms have moved 0.8 to 1.1 Å towards the defect's site. At a charge of −1, it has 8 F at 2.26 to 3.09 Å, where Cs had 12 F at 3.03 to 3.65 Å (of which 4 F are now 3.63 to 3.89 Å away), and lies 0.7 Å off the site, and one F atom has moved 2.0 Å towards the defect's site.", "With self-interaction taken out, the study in r²SCAN traps an electron 2.68 eV from the conduction-band bottom, at a charge of 0. Methods can differ by half an eV or more on such a carrier, even on one structure.", "At a charge of −1 at least one starting structure didn't settle, or rearranged the whole cell, and is left out.", "HSE06 often makes so wide a gap too narrow, by a few tenths of an eV or, in the widest, by over 2 eV, so levels may lie further from one edge or both than is given, and one just inside the true gap may be missed."], "on_the_method": {"known_error": "Twenty donors' levels were 0.13 eV from measured ones on average, but the eight deeper than 0.1 eV were 0.3 off and the worst 1.2."}}, "run_times": {"this_property": ["Our DFT code, r²SCAN single point (48 atoms, 12 k-points): 34 s on 4 vCPUs (Intel Xeon).", "Our DFT code, HSE06 single point with band energies (48 atoms, 6 k-points, bands at 3 k-points): 5.5 min on 32 vCPUs (Intel Xeon).", "Our DFT code, r²SCAN single point with band energies (48 atoms, 30 k-points, bands at 4 k-points): 24 s on 16 vCPUs (Intel Xeon).", "Our DFT code, r²SCAN DFPT Γ-point phonons, permittivity and Born charges with their ground state (48 atoms, 12 k-points, further k-points of its own for the field's response): 5.9 min on 16 vCPUs (Intel Xeon).", "pydefect, finite-size charge corrections, 22 runs: 2 to 6 s each on 4 vCPUs, summing to 62 s.", "Its runs, timed or not, include those on the perfect crystal, and the semilocal search for the defect's structures."]}}